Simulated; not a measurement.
{"formula": "LiGd2Ru", "space_group": "Fm-3m", "property": "relaxed structure and formation energy", "method": {"name": "r²SCAN", "program": "dft", "known_error": "On alloys and other crystals with few anions or none in our tests, it missed measured formation enthalpies by 0.05 eV per atom and volumes by 1.5% on average. Its competing phases and elements may have used any of our builds. Put on one zero, their energies agreed within 0.13 meV per atom in nine of ten, but about one magnetic run in fifty ended in another state."}, "notes": ["A learned potential took the relaxation's first steps, and DFT finished it. No distortion of lower symmetry was looked for, except any that an order of spins or orbitals brings, so the crystal may be unstable against one.", "The hull is built from a list of measured and predicted phases of these elements, in the same method. Most of those were relaxed by a learned potential and then loosely by DFT, which in a few left the potential's cell as it was.", "In our tests the cohesive energies of 22 transition metals missed by 0.4 eV per atom on average, and a compound carries its elements' errors in proportion.", "The states at the Fermi level are averaged over about 0.1 eV.", "The formation energy is relative to bcc Li, ferromagnetic hcp Gd and hcp Ru.", "Our list of phases has no other structure of this formula, so none was compared.", "The relaxed crystal is itself among the listed phases, one from the Materials Project.", "r²SCAN can give a metal moments that are too large, or that the real one lacks, and can choose the wrong order."], "values": {"formation_energy_eV_per_atom": -0.186, "energy_above_hull_meV_per_atom": 16, "cohesive_energy_eV_per_atom": 4.16, "band_gap_eV": 0.0, "states_at_fermi_level_per_eV_per_atom": 0.47, "unenhanced_sommerfeld_coefficient_mJ_per_K2_per_mol_of_atoms": 1.11, "density_g_per_cm3": 8.18, "volume_Å3_per_atom": 21.44, "magnetic_order": "ferromagnetic", "kind_of_order_is_decided_in_this_method": true, "net_moment_μB_per_formula_unit": 14.69, "dimensions_of_bonding": 3, "is_polar": false, "nearest_neighbours_Å": {"Gd–Ru": 3.03, "Li–Gd": 3.03}, "neighbours": {"Li": "8 Gd at 3.03 Å and 6 Ru at 3.50 Å", "Gd": "4 Li at 3.03 Å, 4 Ru at 3.03 Å and 6 Gd at 3.50 Å", "Ru": "8 Gd at 3.03 Å and 6 Li at 3.50 Å"}, "lowest_mixture_of_other_formulas": [{"formula": "Gd7Ru3", "space_group": "Pnma", "share_of_atoms": 0.682, "formation_energy_eV_per_atom": -0.27, "structure_is_by_analogy": true}, {"formula": "Li", "share_of_atoms": 0.25}, {"formula": "GdRu2", "space_group": "P6_3/mmc", "share_of_atoms": 0.068, "formation_energy_eV_per_atom": -0.254, "structure_is_by_analogy": true}], "energy_above_that_mixture_meV_per_atom": 16}, "structure": {"cell": {"a": 7}, "sites": [["Li", "4a", 0, 0, 0], ["Gd", "8c", 0.25, 0.25, 0.25], ["Ru", "4b", 0.5, 0.5, 0.5]], "relaxed_in": "r²SCAN", "before_relaxation": {"source": "a calculated one from the Materials Project", "space_group": "Fm-3m", "cell": {"a": 6.999}, "sites": [["Li", "4a", 0, 0, 0], ["Gd", "8c", 0.25, 0.25, 0.25], ["Ru", "4b", 0.5, 0.5, 0.5]]}}, "run_times": {"relaxation_and_ground_state": ["The learned potential PET-OMat, first guess at the structure, which DFT may not use (4 atoms): 8 s on 4 vCPUs (Intel Xeon).", "r²SCAN single point (4 atoms, 5×5×5 k-mesh, spin-polarised): 7 s on 4 vCPUs (Intel Xeon).", "r²SCAN relaxation (4 atoms, 432 k-points, spin-polarised, 4 steps): 11 s on 4 vCPUs (Intel Xeon).", "r²SCAN relaxation (4 atoms, 14×14×14 k-mesh, spin-polarised, 4 steps): 15 s on 16 vCPUs (Intel Xeon).", "r²SCAN single point, 7 runs (spin-polarised, light settings): from 8 s (4 atoms, 8×8×8 k-mesh) to 37 s (8 atoms, 256 k-points) on 4 vCPUs (Intel Xeon), summing to 2.2 min.", "r²SCAN single point with band energies (4 atoms, 14×14×14 k-mesh, bands at 96 k-points, spin-polarised): 24 s on 4 vCPUs (Intel Xeon).", "Together these used 16 vCPU-minutes."]}}